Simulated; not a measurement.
{"formula": "CoPtSbO6", "space_group": "P-31c", "property": "plasma frequency and Fermi velocity", "method": {"name": "r²SCAN+U (U = 2.3 eV on Co)", "program": "The DFT code and BoltzTraP2 26.3.1", "known_error": "In our tests on 28 metals, its plasma frequencies missed the measured ones by 13% in the median and were mostly too high, most of all in the magnets Fe and FeSn, at 1.7 and 2.6 times the measured."}, "notes": ["BoltzTraP2 interpolated the bands from 775 irreducible k-points. The sums over the Fermi surface are at 300 K, without spin–orbit coupling. The plasma frequency is Drude's, unscreened. All electrons are taken to have one mean free path λ, which isn't calculated. Correlations that make electrons heavier are left out.", "These figures depend on the U, and this method can leave a real Mott insulator metallic.", "These are the figures of the magnetic order that is given, and can change much with that order.", "The remaining notes are on the crystal's structure and ground state.", "r²SCAN+U can choose the wrong magnetic order, or give one to a crystal that really has none."], "caution": "The crystal's structure or ground state is in some doubt; see the notes after the results.", "values": {"plasma_frequency_eV": 1.46, "rms_fermi_velocity_1e5_m_per_s": 1.66, "resistivity_times_mean_free_path_1e-16_ohm_m2": 39.9, "lowest_plasma_frequency_eV": 1.43, "highest_plasma_frequency_eV": 1.52, "resistivity_times_mean_free_path_along_best_axis_1e-16_ohm_m2": 35.5, "resistivity_times_mean_free_path_along_worst_axis_1e-16_ohm_m2": 42.6, "spin_polarisation_of_current_percent": -100}, "structure": {"cell": {"a": 5.178, "c": 8.638}, "sites": [["Co", "2b", 0, 0, 0], ["Pt", "2c", "1/3", "2/3", 0.25], ["Sb", "2d", "2/3", "1/3", 0.25], ["O", "12i", 0.0011, 0.346, 0.1288]], "relaxed_in": "r²SCAN+U (U = 2.3 eV on Co)", "starting_structure": "a calculated one from the Alexandria database"}, "ground_state": {"method": "r²SCAN+U", "program": "dft", "energy_above_hull_meV_per_atom": 94, "magnetic_order": "ferromagnetic"}, "notes_on_the_results": {"notes": ["The plasma frequency is 1.43 eV in the ab plane and 1.52 along c, with a root mean square of 1.46.", "The resistivity times λ is 42.6 × 10⁻¹⁶ Ω m² in the ab plane and 35.5 along c, with a harmonic mean of 39.9.", "The mean plasma frequency is 0.06 eV for the majority spin and 1.46 eV for the minority spin, which add in squares. In these sums the two spins have 0.00 and 0.33 states per eV and atom. With one relaxation time, the current's spin polarisation is 100%, in favour of the minority spin.", "The remaining notes are on the crystal's structure and ground state.", "Another structure of this formula, one built by analogy with a form of PtCrSbO₆, in space group P4_2nm, lies 82 meV per atom below the crystal.", "The crystal comes out as a metal with its U, which suits insulators: a U favours moments, and an order of charges or orbitals that would open a gap can be missed.", "Spin–orbit coupling takes the ground state's density of states at the Fermi level from 0.34 to 0.44 per eV per atom."]}, "run_times": {"this_property": ["r²SCAN+U single point with band energies, 6 runs (18 atoms, 432 k-points, spin-polarised): from 35 s (bands at 320 k-points) to 64 s (bands at 388 k-points) on 16 vCPUs (AMD EPYC), summing to 5.2 min.", "BoltzTraP2, band interpolation and Boltzmann transport, 3 runs (18 atoms, 10 bands): from 4 s (109 irreducible k-points) to 5 s (775 irreducible k-points) on 4 vCPUs (Intel Xeon), summing to 13 s.", "Together these used 84 vCPU-minutes."]}}